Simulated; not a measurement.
{"material": "amorphous Al₅₄Si₄₆ oxide", "family": "silicate glasses and oxynitrides", "design": {"base": "Al", "second": "Si", "second_percent": 46, "third": null, "third_percent": 0, "fourth": null, "fourth_percent": 0, "nitrogen": 0}, "nominal_atomic_percent": {"Al": 19.78, "O": 63.37, "Si": 16.85}, "method": "One cell of this glass, which learned potentials quenched from the melt and DFT then relaxed. One cell's values scatter about the glass's. Springs kept the hot anions from pairing. So fast a quench leaves more disorder than a real glass has, and the composition may really crystallise or unmix. VASP then calculated the cells in r²SCAN+rVV10 at one k-point, without spin. A learned potential proposes how the ions follow a strain or a field, and directions in which it slides are pinned. That can leave one cell's modulus a fifth too high. The moduli are Voigt's averages, an upper bound. Neighbours are counted within 1.32 times the cation's usual distance to its three nearest anions, and their means are over the cations. The mean bond length averages each kind of bond's median. The formation energy is from the elements' crystals and molecules, with no correction. The electrons' responses are plain r²SCAN's. The spectrum is of independent electrons on a finer mesh, with the empty bands raised by HSE06's shift. Tauc's line is fitted where α is 30,000 to 200,000 per cm, and no gap is given where it ends well below the cells' lowest transitions. The index is at 633 nm, from ε∞ in a finite field, with that spectrum's dispersion.", "check_against_measurements": {"summary": "Against measurements on dense films and bulk glasses of oxides and oxynitrides, this method's mean error, and its root-mean-square error in a change, were: density 1% low and 5% (45 cases); Young's modulus 18% low and 21% (29 cases); index 1% high and 3% (34 cases); dielectric constant κ 3% low and 37% (76 cases); Tauc gap 13% low and 23% (31 cases, and 1 with no value). Over amorphous materials of all sorts, they were 1% high and 2% for 50 bond lengths, and 1% high and 13% for 53 coordination numbers. No formation energy or thermal conductivity was compared.", "properties": {"density": {"bar": "met", "least_change_taken_as_resolved": "12%"}, "Young's modulus": {"bar": "missed, with an error in a change of 21% (23% among films), against a bar of 11% and 64% for predicting no change", "least_change_taken_as_resolved": "26%"}, "refractive index": {"bar": "missed, with an error in a change of 4.1% among films, against a bar of 3.5% and 19% for predicting no change", "least_change_taken_as_resolved": "7%"}, "dielectric constant κ": {"bar": "missed, with an error in a change of 37% (45% among films), against a bar of 15% and 90% for predicting no change", "least_change_taken_as_resolved": "45%"}, "Tauc gap": {"bar": "missed, with an error in a change of 23%, against a bar of 9% and 39% for predicting no change", "least_change_taken_as_resolved": "26%"}, "mean bond length": {"bar": "missed, with an error in a change of 2.7% among films, against a bar of 2% and 22% for predicting no change", "least_change_taken_as_resolved": "4%"}, "mean coordination number": {"bar": "missed, with an error in a change of 13% (15% among films), against a bar of 10% and 69% for predicting no change", "least_change_taken_as_resolved": "17%"}}}, "atoms_in_the_cell": {"Al": 20, "O": 64, "Si": 17}, "density_g_per_cm3": 2.738, "youngs_modulus_gpa": 97.047, "mean_coordination": 4.27, "mean_bond_length_angstrom": 1.731, "formation_energy_ev_per_atom": -3.035, "static_dielectric_constant": 6.021, "refractive_index": 1.585, "tauc_gap_ev": 6.08, "bulk_modulus_gpa": 61.504, "shear_modulus_gpa": 39.226, "electronic_dielectric_constant": 2.481, "hse06_gap_between_levels_at_gamma_ev": 5.134, "failures": [], "structure_from_the_learned_potential": {"cubic_cell_side_angstrom": 10.752, "positions_angstrom": {"Al": [[1.437, 7.077, 7.8], [8.686, 1.459, 9.378], [2.002, 7.076, 2.027], [9.353, 8.234, 2.087], [8.684, 8.795, 5.798], [4.429, 10.31, 7.098], [3.606, 6.503, 10.027], [8.748, 1.482, 6.138], [2.792, 9.361, 9.375], [1.962, 10.393, 2.474], [9.018, 4.773, 10.132], [4.868, 5.337, 4.786], [3.343, 3.591, 6.21], [6.859, 6.585, 9.822], [0.171, 1.651, 0.973], [0.972, 4.813, 0.01], [0.711, 7.46, 4.56], [2.658, 2.384, 0.999], [10.14, 5.621, 2.512], [8.939, 7.604, 8.365]], "O": [[5.116, 3.692, 5.675], [2.458, 7.48, 3.947], [8.408, 6.042, 9.029], [1.277, 6.795, 0.259], [10.318, 1.656, 2.582], [2.647, 8.872, 1.87], [1.1, 3.178, 0.658], [3.695, 6.924, 1.063], [4.134, 9.26, 10.478], [4.822, 0.798, 5.758], [10.084, 5.248, 0.729], [0.813, 2.938, 6.921], [2.732, 7.567, 8.861], [1.285, 5.419, 7.425], [9.774, 8.26, 0.41], [5.985, 5.982, 3.644], [9.816, 2.399, 5.051], [10.428, 8.784, 5.149], [2.69, 2.166, 5.581], [6.397, 0.508, 1.747], [8.098, 9.373, 2.415], [8.983, 10.626, 5.179], [3.932, 9.287, 5.526], [9.193, 1.593, 7.753], [1.273, 9.382, 10.228], [5.92, 10.059, 3.955], [7.418, 0.235, 9.411], [3.558, 3.698, 7.886], [7.248, 5.274, 0.265], [10.727, 7.615, 8.794], [1.089, 3.27, 4.106], [5.214, 6.551, 9.51], [3.16, 4.723, 4.619], [0.785, 0.603, 5.314], [5.425, 3.861, 9.705], [1.804, 0.867, 1.28], [2.845, 4.866, 10.098], [8.468, 9.256, 7.532], [9.869, 1.148, 10.543], [7.546, 7.987, 4.745], [5.526, 8.72, 1.851], [3.219, 3.269, 2.383], [9.464, 4.171, 3.057], [8.033, 3.181, 10.004], [7.919, 2.139, 3.243], [3.312, 0.093, 3.48], [8.552, 6.693, 2.716], [3.053, 10.357, 8.032], [7.452, 8.249, 9.428], [6.245, 3.047, 1.337], [9.563, 4.557, 6.929], [7.111, 1.98, 5.946], [0.192, 7.394, 2.705], [7.997, 5.425, 5.034], [4.355, 6.696, 5.782], [5.879, 9.666, 7.685], [3.491, 2.302, 10.259], [5.469, 2.068, 3.687], [1.826, 7.756, 6.214], [9.171, 7.128, 6.655], [1.54, 5.324, 2.493], [0.373, 9.993, 3.123], [10.583, 5.976, 4.826], [10.658, 4.305, 9.276]], "Si": [[9.346, 5.709, 5.85], [3.247, 7.751, 5.38], [4.473, 10.506, 4.464], [2.259, 4.091, 3.359], [9.45, 2.656, 3.449], [5.731, 2.208, 5.277], [0.219, 4.231, 7.657], [6.577, 9.816, 2.465], [4.105, 8.533, 1.128], [1.048, 2.239, 5.431], [0.39, 8.074, 10.372], [6.552, 1.947, 2.462], [7.458, 6.563, 3.981], [3.83, 3.622, 9.441], [6.652, 3.777, 10.726], [10.524, 10.354, 4.584], [7.2, 9.667, 8.578]]}}, "structure_relaxed_by_dft": {"cubic_cell_side_angstrom": 10.737, "positions_angstrom": {"Al": [[1.434, 7.061, 7.784], [8.683, 1.468, 9.365], [1.999, 7.063, 2.023], [9.346, 8.223, 2.088], [8.668, 8.779, 5.793], [4.421, 10.297, 7.089], [3.609, 6.497, 10.004], [8.73, 1.471, 6.126], [2.787, 9.36, 9.364], [1.955, 10.379, 2.465], [9.011, 4.774, 10.133], [4.865, 5.331, 4.784], [3.326, 3.599, 6.197], [6.859, 6.582, 9.808], [0.194, 1.659, 0.951], [0.973, 4.818, 0.018], [0.713, 7.441, 4.546], [2.672, 2.384, 1.0], [10.132, 5.608, 2.534], [8.93, 7.597, 8.352]], "O": [[5.109, 3.698, 5.67], [2.462, 7.461, 3.939], [8.404, 6.035, 9.019], [1.278, 6.773, 0.251], [10.31, 1.665, 2.552], [2.641, 8.854, 1.873], [1.118, 3.184, 0.66], [3.69, 6.908, 1.057], [4.128, 9.256, 10.469], [4.809, 0.803, 5.761], [10.072, 5.238, 0.746], [0.802, 2.907, 6.931], [2.726, 7.56, 8.847], [1.283, 5.404, 7.393], [9.755, 8.235, 0.408], [5.956, 5.984, 3.618], [9.809, 2.374, 5.038], [10.406, 8.76, 5.13], [2.681, 2.166, 5.573], [6.361, 0.503, 1.74], [8.094, 9.365, 2.421], [8.963, 10.604, 5.177], [3.927, 9.275, 5.521], [9.17, 1.601, 7.738], [1.275, 9.368, 10.228], [5.916, 10.06, 3.961], [7.413, 0.247, 9.415], [3.56, 3.694, 7.871], [7.244, 5.275, 0.27], [10.718, 7.603, 8.777], [1.079, 3.268, 4.102], [5.216, 6.548, 9.487], [3.154, 4.718, 4.619], [0.79, 0.586, 5.305], [5.431, 3.849, 9.684], [1.814, 0.87, 1.273], [2.847, 4.861, 10.08], [8.46, 9.244, 7.526], [9.904, 1.16, 10.484], [7.518, 7.981, 4.745], [5.52, 8.697, 1.868], [3.226, 3.267, 2.385], [9.421, 4.166, 3.067], [8.037, 3.177, 10.007], [7.91, 2.099, 3.236], [3.302, 0.096, 3.471], [8.543, 6.691, 2.721], [3.039, 10.349, 8.016], [7.445, 8.243, 9.421], [6.24, 3.051, 1.344], [9.546, 4.539, 6.909], [7.101, 1.98, 5.935], [0.2, 7.384, 2.696], [7.957, 5.419, 5.03], [4.354, 6.683, 5.791], [5.875, 9.664, 7.675], [3.504, 2.291, 10.246], [5.454, 2.067, 3.686], [1.816, 7.745, 6.201], [9.16, 7.116, 6.642], [1.531, 5.315, 2.491], [0.361, 9.977, 3.104], [10.548, 5.961, 4.79], [10.646, 4.318, 9.267]], "Si": [[9.32, 5.695, 5.834], [3.245, 7.738, 5.375], [4.461, 10.502, 4.462], [2.255, 4.085, 3.358], [9.435, 2.645, 3.437], [5.715, 2.208, 5.278], [0.215, 4.212, 7.648], [6.569, 9.803, 2.471], [4.102, 8.519, 1.132], [1.034, 2.227, 5.426], [0.39, 8.057, 10.356], [6.535, 1.94, 2.461], [7.43, 6.562, 3.968], [3.832, 3.615, 9.427], [6.65, 3.775, 10.716], [10.504, 10.33, 4.574], [7.195, 9.665, 8.576]]}}, "run_times": ["melt and quench on the learned potential PET-MAD-S 1.6 (with VASP's single points, to correct its pressure), 6 runs (101 atoms): 6,151 to 7,546 s each on 4 vCPUs (AMD EPYC).", "r²SCAN+rVV10 relaxation in VASP, 6 runs (101 atoms): 190 to 392 s each on 16 vCPUs (AMD EPYC, Intel Xeon).", "r²SCAN response to a field in VASP, 4 runs (101 atoms): 513 to 1,297 s each on 16 vCPUs (AMD EPYC, Intel Xeon).", "r²SCAN+rVV10 force constants in VASP, 4 runs (101 atoms): 355 to 658 s each on 16 vCPUs (AMD EPYC).", "r²SCAN+rVV10 elastic constants in VASP, 5 runs (101 atoms): 469 to 1,072 s each on 16 vCPUs (AMD EPYC, Intel Xeon).", "HSE06 levels in VASP, 4 runs (101 atoms): 97 to 176 s each on 16 vCPUs (AMD EPYC, Intel Xeon).", "r²SCAN optical spectrum in VASP, 4 runs (101 atoms): 340 to 566 s each on 16 vCPUs (AMD EPYC).", "r²SCAN+rVV10 elastic constants in VASP, with no result: 901 s on 16 vCPUs (AMD EPYC)."]}